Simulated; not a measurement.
{"formula": "BaLa3Mn4O12", "space_group": "Pmm2", "property": "plasma frequency and Fermi velocity", "method": {"name": "r²SCAN+U (U = 1.7 eV on Mn)", "program": "The DFT code and BoltzTraP2 26.3.1", "known_error": "In our tests on 28 metals, its plasma frequencies missed the measured ones by 13% in the median and were mostly too high, most of all in the magnets Fe and FeSn, at 1.7 and 2.6 times the measured."}, "notes": ["BoltzTraP2 interpolated the bands from 160 irreducible k-points. The sums over the Fermi surface are at 300 K, without spin–orbit coupling. The plasma frequency is Drude's, unscreened. All electrons are taken to have one mean free path λ, which isn't calculated. Correlations that make electrons heavier are left out.", "These figures depend on the U, and this method can leave a real Mott insulator metallic.", "These are the figures of the magnetic order that is given, and can change much with that order.", "The remaining notes are on the crystal's structure and ground state.", "r²SCAN+U can choose the wrong magnetic order, or give one to a crystal that really has none."], "caution": "The crystal's structure or ground state is in some doubt; see the notes after the results.", "structure": {"cell": {"a": 5.531, "b": 7.793, "c": 5.571}, "sites": [["Ba", "1a", 0, 0, 0.0004], ["La", "1b", 0, 0.5, 0.0075], ["La", "1c", 0.5, 0, 0.5087], ["La", "1d", 0.5, 0.5, 0.5077], ["Mn", "2g", 0, 0.2513, 0.5033], ["Mn", "2h", 0.5, 0.2514, 0.0029], ["O", "1a", 0, 0, 0.4717], ["O", "1b", 0, 0.5, 0.5629], ["O", "1c", 0.5, 0, 0.0652], ["O", "1d", 0.5, 0.5, 0.9503], ["O", "4i", 0.2498, 0.2865, 0.2526], ["O", "4i", 0.2615, 0.2327, 0.7405]], "relaxed_in": "r²SCAN+U (U = 1.7 eV on Mn)", "starting_structure": "a calculated one from the Alexandria database"}, "values": {"plasma_frequency_eV": 3.19, "rms_fermi_velocity_1e5_m_per_s": 7.49, "resistivity_times_mean_free_path_1e-16_ohm_m2": 36.7, "lowest_plasma_frequency_eV": 3.16, "highest_plasma_frequency_eV": 3.23, "resistivity_times_mean_free_path_along_best_axis_1e-16_ohm_m2": 36.3, "resistivity_times_mean_free_path_along_worst_axis_1e-16_ohm_m2": 37.4, "spin_polarisation_of_current_percent": 100}, "ground_state": {"method": "r²SCAN+U", "program": "dft", "energy_above_hull_meV_per_atom": 0, "magnetic_order": "ferromagnetic", "kind_of_order_is_decided_in_this_method": false}, "notes_on_the_results": {"notes": ["The plasma frequency is 3.23 eV along a, 3.18 along b and 3.16 along c, with a root mean square of 3.19.", "The resistivity times λ is 36.3 × 10⁻¹⁶ Ω m² along a, 36.4 along b and 37.4 along c, with a harmonic mean of 36.7.", "The mean plasma frequency is 3.19 eV for the majority spin and 0.00 eV for the minority spin, which add in squares. In these sums the two spins have 0.08 and 0.00 states per eV and atom. With one relaxation time, the current's spin polarisation is 100%, in favour of the majority spin.", "The remaining notes are on the crystal's structure and ground state.", "The crystal comes out as a metal with its U, which suits insulators: a U favours moments, and an order of charges or orbitals that would open a gap can be missed."]}, "run_times": {"this_property": ["r²SCAN+U single point with band energies, 3 runs (20 atoms, 392 k-points, spin-polarised): from 53 s (bands at 64 k-points) to 2.0 min (bands at 320 k-points) on 16 vCPUs (AMD EPYC), summing to 4.0 min.", "BoltzTraP2, band interpolation and Boltzmann transport, 2 runs (20 atoms, 5 bands): 5 s (64 irreducible k-points) and 5 s (160 irreducible k-points) on 4 vCPUs (AMD EPYC).", "Together these used 65 vCPU-minutes."]}}